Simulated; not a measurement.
{"formula": "Zr2NiGe2", "space_group": "C2/m", "property": "relaxed structure and formation energy", "method": {"name": "r²SCAN", "program": "dft", "known_error": "On alloys and other crystals with few anions or none in our tests, it missed measured formation enthalpies by 0.05 eV per atom and volumes by 1.5% on average. Its competing phases and elements may have used one too. Put on one zero, their energies agreed within 0.13 meV per atom in nine of ten, but about one magnetic run in fifty ended in another state."}, "notes": ["A learned potential took the relaxation's first steps, and DFT finished it. No distortion of lower symmetry was looked for, except any that an order of spins or orbitals brings, so the crystal may be unstable against one.", "The hull is built from a list of measured and predicted phases of these elements, in the same method. Most of those were relaxed by a learned potential and then loosely by DFT, which in a few left the potential's cell as it was.", "In our tests the cohesive energies of 22 transition metals missed by 0.4 eV per atom on average, and a compound carries its elements' errors in proportion.", "The states at the Fermi level are averaged over about 0.1 eV.", "A label such as Zr1 counts that element's sites, in the structure's order.", "The formation energy is relative to ω-Zr (lower in r²SCAN than its usual form), ferromagnetic fcc Ni and diamond Ge.", "Our list of phases has no other structure of this formula, so none was compared."], "values": {"formation_energy_eV_per_atom": -0.845, "energy_above_hull_meV_per_atom": 18, "cohesive_energy_eV_per_atom": 5.6, "band_gap_eV": 0.0, "states_at_fermi_level_per_eV_per_atom": 0.58, "unenhanced_sommerfeld_coefficient_mJ_per_K2_per_mol_of_atoms": 1.36, "density_g_per_cm3": 7.62, "volume_Å3_per_atom": 16.85, "magnetic_order": "none", "dimensions_of_bonding": 3, "is_polar": false, "nearest_neighbours_Å": {"Ni–Ge": 2.31, "Zr–Ge": 2.75}, "neighbours": {"Zr1": "7 Ge at 2.75 to 3.12 Å, 4 Ni (2 at 2.87, 1 at 2.88 and 1 at 3.14 Å) and 5 Zr at 3.34 to 3.72 Å", "Zr2": "6 Ge at 2.78 to 2.94 Å, 2 Ni at 2.95 Å and 7 Zr at 3.30 to 3.72 Å", "Ni": "4 Ge (2 at 2.31, 1 at 2.39 and 1 at 2.48 Å) and 6 Zr at 2.87 to 3.14 Å", "Ge1": "3 Ni (2 at 2.31 and 1 at 2.48 Å), 1 Ge at 2.67 Å and 6 Zr at 2.86 to 3.12 Å", "Ge2": "1 Ni at 2.39 Å, 1 Ge at 2.60 Å and 7 Zr at 2.75 to 2.94 Å"}, "shortest_distances_of_other_pairs_Å": {"Ni–Ni": 3.41}, "lowest_mixture_of_other_formulas": [{"formula": "ZrNiGe", "space_group": "F-43m", "share_of_atoms": 0.6, "formation_energy_eV_per_atom": -0.855, "structure_is_by_analogy": true}, {"formula": "ZrGe", "space_group": "Pnma", "share_of_atoms": 0.4, "formation_energy_eV_per_atom": -0.875, "structure_is_from": "the Materials Project"}], "energy_above_that_mixture_meV_per_atom": 18}, "structure": {"cell": {"a": 9.91, "b": 3.953, "c": 9.698, "beta": 117.51}, "sites": [["Zr", "4i", 0.0017, 0, 0.1731], ["Zr", "4i", 0.1866, 0, 0.6056], ["Ni", "4i", 0.2839, 0, 0.1562], ["Ge", "4i", 0.3483, 0, 0.9376], ["Ge", "4i", 0.4734, 0, 0.6193]], "relaxed_in": "r²SCAN", "before_relaxation": {"source": "a calculated one, made by putting other elements into a structure from the Materials Project or the Crystallography Open Database and relaxing it with the learned potential PET-OMat", "space_group": "C2/m", "cell": {"a": 9.961, "b": 3.982, "c": 9.661, "beta": 117.28}, "sites": [["Zr", "4i", 0.0013, 0, 0.1738], ["Zr", "4i", 0.1893, 0, 0.6045], ["Ni", "4i", 0.2838, 0, 0.1556], ["Ge", "4i", 0.3496, 0, 0.9361], ["Ge", "4i", 0.4746, 0, 0.6183]]}}, "notes_on_the_results": {"notes": ["The relaxed crystal is itself among the listed phases, one from Alexandria.", "No lower state came from starting with parallel or opposed spins."]}, "run_times": {"relaxation_and_ground_state": ["The learned potential PET-OMat, first guess at the structure, which DFT may not use (10 atoms): 9 s on 4 vCPUs (Intel Xeon).", "r²SCAN single point, 14 runs: from 7 s (10 atoms, 240 k-points, light settings) to 67 s (20 atoms, 120 k-points, spin-polarised, light settings) on 4 vCPUs, summing to 6.6 min.", "r²SCAN relaxation (10 atoms, 240 k-points, 7 steps): 45 s on 4 vCPUs (Intel Xeon 6975P-C).", "r²SCAN single point with band energies (10 atoms, 288 k-points, bands at 432 k-points): 1.8 min on 4 vCPUs (Intel Xeon Platinum 8259CL).", "Together these used 37 vCPU-minutes."]}}